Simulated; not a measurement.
{"formula": "Ni2Cu5Zn5", "space_group": "C2/m", "property": "orbital make-up of the electronic states", "method": {"name": "r²SCAN, with Löwdin's projections of the states", "program": "our DFT code", "known_error": "In our tests on 61 crystals, our DFT code and VASP agreed within 0.05 eV on a centre and 1 point on a share nine times in ten, but another choice of orbitals often changes a share by 10 to 60% of itself, and typically moves a centre by 0.1 eV, or by 0.3 for an early metal's d and 0.7 for a metal's p."}, "notes": ["Our DFT code projects the states on free atoms' orbitals, made orthogonal by Löwdin's method, and our own script averages over energy, so counts and shares are approximate.", "A shell's centre is the mean energy of the middle 80% of its filled states, over all its element's atoms, and its marks are the means around their 10% and 90% points. Its count includes its share of the bonds, so a formally empty shell has one too.", "In our tests against measurement (in arXiv:1505.05245 and arXiv:2007.11150), r²SCAN put the d states of Zn and Cd 1.6 to 3.2 eV too high.", "Energies are from the Fermi level, and states are counted down to −12 eV, or −17 for Zn 3d. A shell may have gaps between its marks, so its centre is a mean and needn't be a level. Weight in a distant band can pull a mark far out, and the centre too.", "Densities of states are of both spins, and are converged to about 5%, except beside narrow peaks and in dips. Those at the Fermi level are averaged over about 0.1 eV, so beside a steep edge they take in its tail."], "caution": "Some of these results are doubtful; see the notes after them.", "values": {"filled_shells": {"Ni 3d": {"electrons_per_atom": 9.0, "centre_eV": -1.7, "lower_mark_eV": -3.6, "upper_mark_eV": -0.8}, "Cu 3d": {"electrons_per_atom": 9.8, "centre_eV": -3.37, "lower_mark_eV": -4.5, "upper_mark_eV": -2.2}, "Zn 3d": {"electrons_per_atom": 10.0, "centre_eV": -7.76, "lower_mark_eV": -8.3, "upper_mark_eV": -7.1}}, "states_at_the_fermi_level_per_eV_per_atom": 0.39, "mean_states_per_eV_per_atom_in_ranges_from_the_fermi_level": {"−1.5 to 0 eV": 0.7, "−0.3 to 0 eV": 0.36, "0 to 0.3 eV": 0.36, "0 to 1.5 eV": 0.28}, "shares_at_the_fermi_level_percent": {"Ni 3d": 34, "Cu 3d": 11, "Zn 3d": 1, "the rest": 54}, "states_at_the_fermi_level_per_eV_per_atom_of_its_element": {"Ni 3d": 0.78, "Cu 3d": 0.1, "Zn 3d": 0.009}}, "structure": {"cell": {"a": 11.084, "b": 3.64, "c": 8.046, "beta": 117.29}, "sites": [["Ni", "4i", 0.3325, 0, 0.9983], ["Cu", "2a", 0, 0, 0], ["Cu", "4i", 0.0855, 0, 0.7559], ["Cu", "4i", 0.1682, 0, 0.5022], ["Zn", "2d", 0, 0.5, 0.5], ["Zn", "4i", 0.2491, 0, 0.2373], ["Zn", "4i", 0.4214, 0, 0.7585]], "relaxed_in": "r²SCAN", "starting_structure": "a calculated one from the Alexandria database"}, "ground_state": {"method": "r²SCAN", "program": "our DFT code", "energy_above_hull_meV_per_atom": 35, "magnetic_order": "none"}, "notes_on_the_results": {"notes": ["Within 1.5 eV of the Fermi level the density of states, per eV and atom and averaged over about 0.1 eV, is highest (1.28) at −1.15 eV. Within 1.5 eV of the Fermi level it is lowest (0.22) at +1.45 eV.", "The rest of the states lies in shells that aren't named, such as most elements' outer s, or in no orbital, as between the atoms. At the Fermi level it is so large that the named shells are a poor description. Most metals' empty p shells aren't projected on, so their neighbours' counts and shares take in part of that weight."]}, "run_times": {"this_property": ["Our DFT code, r²SCAN single point with density of states (12 atoms, 11×11×11 k-mesh, 20×20×20 k-mesh for the density of states): 2.2 min on 16 vCPUs (AMD EPYC)."]}}